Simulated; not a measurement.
{"formula": "Y5Ge2O12", "space_group": "C2/m", "property": "a calculation that gave no result", "of": {"calculation": "the phonons' Boltzmann equation", "settings": {"functional": "r2SCAN", "temperature": 300, "grain": 100}}, "method": {"name": "the phonons' Boltzmann equation, for the crystal as relaxed in r²SCAN", "program": "dft"}, "notes": ["The remaining notes are on the crystal's structure and ground state.", "Without a U, r²SCAN can turn an insulating oxide or halide with moments into a metal.", "r²SCAN can give a metal moments that are too large, or that the real one lacks, and can choose the wrong order."], "structure": {"cell": {"a": 12.229, "b": 5.726, "c": 7.209, "beta": 107.13}, "sites": [["Y", "2a", 0, 0, 0], ["Y", "4i", 0.3059, 0, 0.1427], ["Y", "4i", 0.3061, 0, 0.6637], ["Ge", "4h", 0, 0.2453, 0.5], ["O", "4i", 0, 0, 0.6775], ["O", "4i", 0.4995, 0, 0.6786], ["O", "8j", 0.1531, 0.2495, 0.0757], ["O", "8j", 0.1591, 0.2595, 0.5802]], "relaxed_in": "r²SCAN", "starting_structure": "a calculated one from the Alexandria database"}, "ground_state": {"method": "r²SCAN", "program": "dft", "energy_above_hull_meV_per_atom": 36, "magnetic_order": "ferromagnetic", "kind_of_order_is_decided_in_this_method": false}, "notes_on_the_results": {"notes": ["The conductivity isn't settled, since in 2 of the first 2 pairs of displaced supercells the electrons settled with other magnetic moments than the crystal's at rest. The supercells have other k-points and another smearing than the ground state, which can change a metal's moments too."]}, "run_times": {"this_calculation": ["Drawing of randomly displaced supercells: 2 s on 4 vCPUs (AMD EPYC).", "r²SCAN single point, 4 runs (spin-polarised): from 37 s (57 atoms, 3×3×3 k-mesh) to 98 s (95 atoms, 18 k-points) on 16 vCPUs (AMD EPYC), summing to 4.4 min.", "Together these used 71 vCPU-minutes."]}}